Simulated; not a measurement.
{"material": "Pb on ZnTe(001)", "family": "semiconductors under one contact", "design": {"semiconductor": "ZnTe", "face": "(001)", "contact": "Pb"}, "name": "Pb on ZnTe(001)", "semiconductor": "ZnTe", "semiconductor_face": "(001)", "contact": "Pb", "contact_structure": "fcc", "contact_space_group": "Fm-3m", "spin": "none, so any magnetic order is left out", "terminating_element": null, "segregated_element": null, "method": "Periodic cells of alternating semiconductor and contact, each with two interfaces and its own orientation of the contact, which takes the strain. The learned potential PET-MAD chose each cell's endings and arrangement. Our DFT code then relaxed all but the semiconductor's middle in r²SCAN (PAW, 480 eV). A barrier joins r²SCAN's Fermi level to the bulk's HSE06 band edges through the electrostatic potential in that middle, with spin–orbit coupling in the valence edge. It and the interface energy are means of the cell's two interfaces. The interface energy is against the bulk semiconductor and the strained contact, whose strain energy is the learned potential's, at the chemical potentials given, which are in the middle of any range that is left free, and against the pure element for any added atoms. That with no reservoir has each cell at the potentials that favour it least, of those that the two crystals allow. A relaxation has settled once its forces are under 0.12 eV/Å and the next step promises under 0.03 eV, or once they are under 0.35 eV/Å and two steps have gained under 0.03 eV.", "check_against_measurements": {"summary": "The calculated electron barriers were compared with 84 published values, for cleanly laid metals and a few silicides on 16 semiconductors, and their difference between two semiconductors under one contact was 0.42 eV off (root mean square), or 0.38 eV without two partly finished cases. Diamond, SiC, GaN and ZnO were then set aside, as their barriers had been 0.6 to 1.2 eV off in separate checks of changing the contact, and on the other eleven it was 0.30 eV off, against 0.58 eV for predicting none, with barriers that were 0.16 eV too low on average, and nearly 0.4 eV on ZnS, ZnTe and CdTe. The difference between two contacts on one III–V crystal was worse than predicting none, and so was that between two nitrides or other such compounds on Si or Ge. On Ge, counting a later comparison, six of the seven contacts that were calculated under 0.35 eV measure 0.49 to 0.60. The ordered alloys, InAs, GaSb, AlSb, AlP, BP, BAs, BeTe, CdSe, the polar faces of CdS, compound contacts on any of these but Si and Ge, hole barriers, interface energies and the effect of changing the face are unchecked.", "properties": {"electron barrier": {"bar": "missed, with an error in a change of 0.42 eV, against a bar of 0.40 and 1.50 for predicting no change, once two partly finished cases are counted", "least_change_taken_as_resolved": "0.45 eV"}}, "failed": {"a barrier's change between two contacts on one III–V crystal": "an error in a change of 0.22 eV, against a bar of 0.40 and 0.17 for predicting no change", "a barrier's change between two nitrides or other such compounds on Si or Ge": "an error in a change of 0.36 eV, against a bar of 0.40 and 0.26 for predicting no change"}}, "notes": ["every interface is clean and at 0 K; the search lets the outer 3 to 4 Å of each crystal mix, which for a reactive metal can take up most or all of the contact, as that may be only 11 Å thick", "the search is short and can miss the lowest arrangement, and the barriers have no image lowering or band bending", "the k-mesh is shifted to leave out the zone's centre, so states at a band's very edge aren't sampled; a negative barrier means that the Fermi level lies in the band, and its size is rough", "VASP supplied the band edges' small steps from the k-mesh to the true extrema, and the spin–orbit shift"], "caution": "Some of these results are doubtful; see the notes after them.", "electron_barrier_eV": 1.18, "hole_barrier_eV": 0.78, "hse06_band_gap_eV": 1.96, "interface_energy_J_per_m2": 0.32, "interface_energy_with_no_reservoir_J_per_m2": 0.66, "values_are": "means over the cells", "cells_without_a_result": 0, "barrier_standard_error_eV": 0.08, "barrier_standard_error_is": "from the 0.14 eV by which such a contact's cells usually scatter", "chemical_potentials_against_the_elements_eV": {"Zn": -0.57, "Te": -0.57, "Pb": 0.0}, "cells": [{"contact_face": "(111)", "contact_strains_percent": [3.8, -0.1], "area_angstrom2": 56.1, "formula": "Pb21Te27Zn21", "electron_barrier_eV": 1.19, "hole_barrier_eV": 0.77, "interface_energy_J_per_m2": 0.28, "k_mesh": [6, 4, 1], "largest_force_eV_per_angstrom": 0.079, "relaxation_settled": true, "thickest_mixed_layer_angstrom": 2.1, "contact_atoms": 21, "contact_atoms_over_3.6_angstrom_from_the_semiconductors": 10, "structure_from_the_learned_potential": {"lattice_angstrom": [[4.324, 4.324, 0.0], [-8.647, 4.324, 0.0], [-2.67, -1.856, 38.789]], "species": ["Pb", "Pb", "Pb", "Pb", "Pb", "Te", "Pb", "Pb", "Pb", "Te", "Te", "Te", "Zn", "Zn", "Zn", "Te", "Te", "Te", "Zn", "Zn", "Zn", "Te", "Te", "Te", "Zn", "Zn", "Zn", "Te", "Te", "Te", "Zn", "Zn", "Zn", "Te", "Te", "Te", "Zn", "Zn", "Zn", "Te", "Te", "Te", "Zn", "Zn", "Zn", "Te", "Te", "Te", "Zn", "Zn", "Zn", "Te", "Te", "Te", "Pb", "Pb", "Pb", "Te", "Te", "Pb", "Pb", "Pb", "Pb", "Pb", "Pb", "Pb", "Pb", "Pb", "Pb"], "cartesian_positions_angstrom": [[0.814, 5.872, -15.399], [-0.039, 2.408, -15.204], [-2.385, 4.827, -15.489], [-6.315, 4.045, -15.35], [-5.381, 7.779, -15.296], [-4.522, 5.477, -13.111], [-1.257, 6.746, -12.246], [-2.255, 2.266, -12.014], [1.479, 2.089, -11.866], [2.168, 4.352, -9.948], [-2.11, 4.488, -9.991], [-6.505, 4.248, -9.886], [-0.018, 4.33, -8.409], [-4.266, 4.364, -8.449], [4.316, 4.279, -8.359], [-4.33, 6.465, -6.859], [0.0, 2.159, -6.894], [0.009, 6.512, -6.903], [-2.162, 2.162, -5.35], [-2.162, 6.486, -5.35], [2.162, 2.162, -5.35], [-2.162, 4.324, -3.822], [-6.486, 4.324, -3.822], [2.162, 4.324, -3.822], [0.0, 0.0, -2.293], [0.0, 4.324, -2.293], [-4.324, 4.324, -2.293], [0.0, 2.162, -0.764], [0.0, 6.486, -0.764], [-4.324, 6.486, -0.764], [-2.162, 6.486, 0.764], [2.162, 2.162, 0.764], [-2.162, 2.162, 0.764], [-6.486, 4.324, 2.293], [2.162, 4.324, 2.293], [-2.162, 4.324, 2.293], [0.0, 4.324, 3.822], [-4.324, 4.324, 3.822], [0.0, 0.0, 3.822], [0.0, 6.486, 5.35], [-4.324, 6.486, 5.35], [0.0, 2.162, 5.35], [2.164, 2.152, 6.87], [-2.16, 2.191, 6.854], [-2.167, 6.474, 6.873], [2.152, 4.349, 8.36], [-6.47, 4.303, 8.417], [-2.186, 4.32, 8.437], [-0.031, -0.018, 9.867], [0.017, 4.332, 9.894], [-4.334, 4.198, 9.992], [0.121, 2.157, 11.342], [-4.379, 6.474, 11.434], [-0.108, 6.4, 11.62], [-2.045, 2.858, 13.32], [-2.459, 7.153, 13.648], [-6.431, 6.303, 13.699], [3.126, 4.712, 14.827], [-3.796, 4.953, 15.385], [-4.445, 6.756, 17.929], [1.772, 4.924, 17.641], [-1.654, 4.024, 17.865], [-5.32, 3.124, 17.99], [0.857, 1.512, 17.907], [-3.128, 2.546, 20.575], [0.247, 3.487, 20.661], [-5.946, 5.085, 20.625], [-2.505, 6.002, 20.684], [-0.686, 0.097, 20.787]]}, "structure_relaxed_in_r2scan": {"lattice_angstrom": [[4.324, 4.324, 0.0], [-8.647, 4.324, 0.0], [-2.668, -1.822, 38.63]], "species": ["Pb", "Pb", "Pb", "Pb", "Pb", "Te", "Pb", "Pb", "Pb", "Te", "Te", "Te", "Zn", "Zn", "Zn", "Te", "Te", "Te", "Zn", "Zn", "Zn", "Te", "Te", "Te", "Zn", "Zn", "Zn", "Te", "Te", "Te", "Zn", "Zn", "Zn", "Te", "Te", "Te", "Zn", "Zn", "Zn", "Te", "Te", "Te", "Zn", "Zn", "Zn", "Te", "Te", "Te", "Zn", "Zn", "Zn", "Te", "Te", "Te", "Pb", "Pb", "Pb", "Te", "Te", "Pb", "Pb", "Pb", "Pb", "Pb", "Pb", "Pb", "Pb", "Pb", "Pb"], "cartesian_positions_angstrom": [[0.775, 5.851, -15.314], [-0.05, 2.494, -15.074], [-2.263, 4.712, -15.405], [-6.458, 3.948, -15.164], [-5.498, 7.906, -15.163], [-4.578, 5.533, -13.246], [-1.187, 6.723, -12.319], [-2.234, 2.258, -12.02], [1.439, 2.066, -11.81], [2.185, 4.344, -9.938], [-2.114, 4.492, -10.017], [-6.48, 4.203, -9.892], [-0.021, 4.334, -8.434], [-4.257, 4.358, -8.456], [4.343, 4.279, -8.372], [-4.327, 6.465, -6.852], [0.002, 2.163, -6.894], [0.011, 6.505, -6.897], [-2.162, 2.162, -5.35], [-2.162, 6.486, -5.35], [2.162, 2.162, -5.35], [-2.162, 4.324, -3.822], [-6.486, 4.324, -3.822], [2.162, 4.324, -3.822], [0.0, 0.0, -2.293], [0.0, 4.324, -2.293], [-4.324, 4.324, -2.293], [0.0, 2.162, -0.764], [0.0, 6.486, -0.764], [-4.324, 6.486, -0.764], [-2.162, 6.486, 0.764], [2.162, 2.162, 0.764], [-2.162, 2.162, 0.764], [-6.486, 4.324, 2.293], [2.162, 4.324, 2.293], [-2.162, 4.324, 2.293], [0.0, 4.324, 3.822], [-4.324, 4.324, 3.822], [0.0, 0.0, 3.822], [0.0, 6.486, 5.35], [-4.324, 6.486, 5.35], [0.0, 2.162, 5.35], [2.162, 2.155, 6.886], [-2.158, 2.208, 6.868], [-2.167, 6.484, 6.887], [2.153, 4.362, 8.359], [-6.472, 4.311, 8.428], [-2.195, 4.334, 8.448], [-0.041, -0.002, 9.897], [0.021, 4.365, 9.906], [-4.343, 4.217, 10.033], [0.144, 2.192, 11.329], [-4.389, 6.494, 11.455], [-0.137, 6.417, 11.634], [-2.03, 2.85, 13.291], [-2.55, 7.173, 13.771], [-6.41, 6.292, 13.776], [3.27, 4.696, 14.758], [-3.885, 4.914, 15.35], [-4.414, 6.703, 17.858], [2.088, 4.895, 17.648], [-1.2, 3.93, 17.752], [-5.515, 3.094, 18.033], [1.016, 1.46, 17.747], [-3.105, 2.618, 20.45], [0.28, 3.397, 20.568], [-6.132, 5.021, 20.596], [-2.754, 6.151, 20.769], [-0.804, -0.052, 20.894]]}}, {"contact_face": "(111)", "contact_strains_percent": [-0.1, -3.9], "area_angstrom2": 93.5, "formula": "Pb37Te45Zn40", "electron_barrier_eV": 1.16, "hole_barrier_eV": 0.8, "interface_energy_J_per_m2": 0.33, "k_mesh": [4, 2, 1], "largest_force_eV_per_angstrom": 0.106, "relaxation_settled": true, "thickest_mixed_layer_angstrom": 0.0, "contact_atoms": 37, "contact_atoms_over_3.6_angstrom_from_the_semiconductors": 27, "structure_from_the_learned_potential": {"lattice_angstrom": [[4.324, 4.324, 0.0], [-12.971, 8.647, 0.0], [-0.394, 0.058, 40.233]], "species": ["Pb", "Pb", "Pb", "Pb", "Pb", "Pb", "Pb", "Pb", "Pb", "Pb", "Pb", "Pb", "Pb", "Pb", "Te", "Te", "Te", "Te", "Te", "Zn", "Zn", "Zn", "Zn", "Zn", "Te", "Te", "Te", "Te", "Te", "Zn", "Zn", "Zn", "Zn", "Zn", "Te", "Te", "Te", "Te", "Te", "Zn", "Zn", "Zn", "Zn", "Zn", "Te", "Te", "Te", "Te", "Te", "Zn", "Zn", "Zn", "Zn", "Zn", "Te", "Te", "Te", "Te", "Te", "Zn", "Zn", "Zn", "Zn", "Zn", "Te", "Te", "Te", "Te", "Te", "Zn", "Zn", "Zn", "Zn", "Zn", "Te", "Te", "Te", "Te", "Te", "Zn", "Zn", "Zn", "Zn", "Zn", "Te", "Te", "Te", "Te", "Te", "Zn", "Zn", "Zn", "Zn", "Zn", "Te", "Te", "Te", "Te", "Te", "Pb", "Pb", "Pb", "Pb", "Pb", "Pb", "Pb", "Pb", "Pb", "Pb", "Pb", "Pb", "Pb", "Pb", "Pb", "Pb", "Pb", "Pb", "Pb", "Pb", "Pb", "Pb", "Pb"], "cartesian_positions_angstrom": [[-10.76, 8.721, -18.406], [-5.893, 3.941, -18.367], [-2.556, 4.989, -18.283], [-0.286, 2.389, -17.682], [-8.315, 6.359, -17.647], [-7.304, 9.784, -17.688], [3.041, 3.337, -17.808], [0.758, 5.844, -17.529], [-5.015, 7.27, -17.615], [-0.927, 4.39, -15.036], [-9.182, 8.683, -15.103], [-12.434, 8.621, -15.115], [-3.331, 8.587, -15.064], [-4.28, 4.334, -15.013], [0.001, 2.192, -13.048], [-8.637, 6.45, -13.069], [-8.647, 10.82, -12.993], [-4.303, 6.557, -12.945], [-0.018, 6.452, -12.93], [2.146, 2.215, -11.477], [-6.461, 10.76, -11.491], [-2.123, 2.114, -11.462], [-6.522, 6.541, -11.47], [-2.166, 6.495, -11.394], [-10.805, 8.646, -10.0], [-6.487, 4.368, -9.937], [-2.157, 4.295, -9.939], [2.164, 4.321, -9.91], [-6.486, 8.658, -9.917], [-8.67, 8.656, -8.412], [-12.941, 8.641, -8.412], [-4.321, 4.328, -8.402], [-0.008, 4.321, -8.386], [-4.313, 8.659, -8.389], [0.005, 2.152, -6.883], [-8.651, 6.5, -6.882], [-8.647, 10.81, -6.885], [-0.004, 6.49, -6.881], [-4.32, 6.49, -6.882], [-6.486, 10.809, -5.35], [-2.162, 6.486, -5.35], [-6.486, 6.486, -5.35], [2.162, 2.162, -5.35], [-2.162, 2.162, -5.35], [-10.809, 8.647, -3.822], [-2.162, 8.647, -3.822], [-6.486, 8.647, -3.822], [2.162, 4.324, -3.822], [-2.162, 4.324, -3.822], [-4.324, 8.647, -2.293], [0.0, 4.324, -2.293], [-4.324, 4.324, -2.293], [-8.647, 8.647, -2.293], [4.324, 4.324, -2.293], [-8.647, 6.486, -0.764], [0.0, 6.486, -0.764], [-4.324, 6.486, -0.764], [-8.647, 10.809, -0.764], [0.0, 2.162, -0.764], [-2.162, 6.486, 0.764], [2.162, 2.162, 0.764], [-2.162, 2.162, 0.764], [-6.486, 6.486, 0.764], [-6.486, 10.809, 0.764], [-2.162, 8.647, 2.293], [2.162, 4.324, 2.293], [-2.162, 4.324, 2.293], [-6.486, 8.647, 2.293], [-10.809, 8.647, 2.293], [0.0, 4.324, 3.822], [-8.647, 8.647, 3.822], [4.324, 4.324, 3.822], [-4.324, 4.324, 3.822], [-4.324, 8.647, 3.822], [0.0, 6.486, 5.35], [-8.647, 10.809, 5.35], [0.0, 2.162, 5.35], [-4.324, 6.486, 5.35], [-8.647, 6.486, 5.35], [2.163, 2.17, 6.863], [-6.488, 6.509, 6.874], [-6.483, 10.785, 6.875], [-2.162, 2.158, 6.869], [-2.163, 6.475, 6.862], [-10.805, 8.643, 8.383], [-2.172, 8.648, 8.381], [2.193, 4.32, 8.408], [-2.197, 4.32, 8.403], [-6.486, 8.646, 8.46], [-0.003, 4.317, 9.867], [-4.279, 8.62, 9.952], [-8.6, 12.929, 9.937], [-8.697, 8.664, 9.948], [-4.376, 4.356, 9.929], [0.049, 2.174, 11.408], [-0.058, 6.462, 11.401], [-8.656, 6.483, 11.458], [-4.289, 6.469, 11.524], [-8.675, 10.807, 11.526], [-2.173, 2.143, 13.483], [2.1, 3.098, 13.513], [-6.52, 7.02, 13.554], [-2.096, 5.497, 13.515], [-6.452, 10.273, 13.594], [-8.828, 11.083, 16.14], [-4.145, 6.172, 16.09], [-1.601, 3.819, 16.754], [-6.485, 8.589, 16.882], [-12.246, 10.045, 16.042], [-7.561, 5.128, 16.105], [-2.657, 0.457, 16.815], [-9.755, 7.756, 16.298], [-5.016, 2.866, 16.049], [-3.522, 3.136, 19.349], [-0.039, 4.2, 19.804], [-5.9, 5.695, 18.964], [-2.468, 6.553, 18.908], [-8.305, 8.053, 19.7], [-9.117, 4.588, 19.782], [-10.623, 10.507, 18.929], [-11.53, 6.934, 19.086], [-13.855, 9.444, 19.602]]}, "structure_relaxed_in_r2scan": {"lattice_angstrom": [[4.324, 4.324, 0.0], [-12.971, 8.647, 0.0], [-1.087, 0.026, 40.262]], "species": ["Pb", "Pb", "Pb", "Pb", "Pb", "Pb", "Pb", "Pb", "Pb", "Pb", "Pb", "Pb", "Pb", "Pb", "Te", "Te", "Te", "Te", "Te", "Zn", "Zn", "Zn", "Zn", "Zn", "Te", "Te", "Te", "Te", "Te", "Zn", "Zn", "Zn", "Zn", "Zn", "Te", "Te", "Te", "Te", "Te", "Zn", "Zn", "Zn", "Zn", "Zn", "Te", "Te", "Te", "Te", "Te", "Zn", "Zn", "Zn", "Zn", "Zn", "Te", "Te", "Te", "Te", "Te", "Zn", "Zn", "Zn", "Zn", "Zn", "Te", "Te", "Te", "Te", "Te", "Zn", "Zn", "Zn", "Zn", "Zn", "Te", "Te", "Te", "Te", "Te", "Zn", "Zn", "Zn", "Zn", "Zn", "Te", "Te", "Te", "Te", "Te", "Zn", "Zn", "Zn", "Zn", "Zn", "Te", "Te", "Te", "Te", "Te", "Pb", "Pb", "Pb", "Pb", "Pb", "Pb", "Pb", "Pb", "Pb", "Pb", "Pb", "Pb", "Pb", "Pb", "Pb", "Pb", "Pb", "Pb", "Pb", "Pb", "Pb", "Pb", "Pb"], "cartesian_positions_angstrom": [[-10.791, 8.609, -18.152], [-5.959, 3.849, -18.149], [-2.65, 4.856, -18.193], [-0.317, 2.35, -17.982], [-8.421, 6.222, -17.958], [-7.488, 9.609, -17.703], [3.026, 3.269, -17.884], [0.647, 5.72, -17.845], [-5.066, 7.212, -17.781], [-0.903, 4.372, -15.068], [-9.215, 8.684, -15.018], [-12.5, 8.67, -15.097], [-3.342, 8.641, -15.107], [-4.266, 4.35, -14.979], [0.006, 2.23, -13.02], [-8.635, 6.447, -13.037], [-8.648, 10.859, -12.965], [-4.298, 6.594, -12.95], [-0.015, 6.432, -12.942], [2.152, 2.242, -11.461], [-6.462, 10.775, -11.48], [-2.124, 2.126, -11.466], [-6.509, 6.554, -11.476], [-2.166, 6.505, -11.412], [-10.803, 8.664, -9.985], [-6.476, 4.374, -9.934], [-2.166, 4.309, -9.934], [2.164, 4.343, -9.885], [-6.484, 8.666, -9.902], [-8.67, 8.663, -8.413], [-12.937, 8.651, -8.411], [-4.321, 4.335, -8.403], [-0.02, 4.33, -8.39], [-4.305, 8.664, -8.399], [0.005, 2.162, -6.876], [-8.65, 6.502, -6.878], [-8.646, 10.817, -6.878], [-0.005, 6.495, -6.874], [-4.319, 6.497, -6.877], [-6.486, 10.809, -5.35], [-2.162, 6.486, -5.35], [-6.486, 6.486, -5.35], [2.162, 2.162, -5.35], [-2.162, 2.162, -5.35], [-10.809, 8.647, -3.822], [-2.162, 8.647, -3.822], [-6.486, 8.647, -3.822], [2.162, 4.324, -3.822], [-2.162, 4.324, -3.822], [-4.324, 8.647, -2.293], [0.0, 4.324, -2.293], [-4.324, 4.324, -2.293], [-8.647, 8.647, -2.293], [4.324, 4.324, -2.293], [-8.647, 6.486, -0.764], [0.0, 6.486, -0.764], [-4.324, 6.486, -0.764], [-8.647, 10.809, -0.764], [0.0, 2.162, -0.764], [-2.162, 6.486, 0.764], [2.162, 2.162, 0.764], [-2.162, 2.162, 0.764], [-6.486, 6.486, 0.764], [-6.486, 10.809, 0.764], [-2.162, 8.647, 2.293], [2.162, 4.324, 2.293], [-2.162, 4.324, 2.293], [-6.486, 8.647, 2.293], [-10.809, 8.647, 2.293], [0.0, 4.324, 3.822], [-8.647, 8.647, 3.822], [4.324, 4.324, 3.822], [-4.324, 4.324, 3.822], [-4.324, 8.647, 3.822], [0.0, 6.486, 5.35], [-8.647, 10.809, 5.35], [0.0, 2.162, 5.35], [-4.324, 6.486, 5.35], [-8.647, 6.486, 5.35], [2.162, 2.176, 6.869], [-6.488, 6.517, 6.879], [-6.483, 10.779, 6.878], [-2.162, 2.159, 6.873], [-2.162, 6.47, 6.868], [-10.809, 8.642, 8.365], [-2.166, 8.652, 8.365], [2.197, 4.326, 8.402], [-2.19, 4.317, 8.398], [-6.49, 8.648, 8.454], [0.002, 4.312, 9.872], [-4.273, 8.643, 9.94], [-8.593, 12.928, 9.94], [-8.706, 8.662, 9.946], [-4.373, 4.36, 9.926], [0.085, 2.175, 11.404], [-0.079, 6.466, 11.388], [-8.662, 6.492, 11.439], [-4.283, 6.488, 11.49], [-8.711, 10.812, 11.512], [-2.174, 2.218, 13.409], [2.119, 3.158, 13.535], [-6.496, 7.055, 13.52], [-2.149, 5.554, 13.506], [-6.486, 10.342, 13.552], [-8.91, 11.288, 16.481], [-4.189, 6.457, 16.268], [-1.721, 4.061, 16.601], [-6.664, 8.74, 16.671], [-12.234, 10.32, 16.324], [-7.547, 5.394, 16.262], [-2.746, 0.77, 16.634], [-9.942, 7.92, 16.301], [-5.137, 3.13, 16.13], [-3.248, 2.873, 19.388], [0.108, 3.954, 19.492], [-5.636, 5.304, 19.191], [-2.358, 6.321, 19.134], [-8.026, 7.755, 19.554], [-8.974, 4.396, 19.414], [-10.436, 10.209, 19.365], [-11.375, 6.752, 19.342], [-13.742, 9.197, 19.425]]}}, {"contact_face": "(100)", "contact_strains_percent": [-3.2, -3.2], "area_angstrom2": 93.5, "formula": "Pb41Te46Zn40", "electron_barrier_eV": 1.19, "hole_barrier_eV": 0.77, "interface_energy_J_per_m2": 0.36, "rough_electron_barriers_at_the_semiconductors_upper_and_lower_faces_from_the_field_in_its_middle_eV": [1.11, 1.27], "k_mesh": [4, 4, 1], "largest_force_eV_per_angstrom": 0.063, "relaxation_settled": true, "thickest_mixed_layer_angstrom": 1.1, "contact_atoms": 41, "contact_atoms_over_3.6_angstrom_from_the_semiconductors": 31, "structure_from_the_learned_potential": {"lattice_angstrom": [[4.324, 8.647, 0.0], [-8.647, 4.324, 0.0], [0.551, -0.19, 41.864]], "species": ["Pb", "Pb", "Pb", "Pb", "Pb", "Pb", "Pb", "Pb", "Pb", "Pb", "Pb", "Te", "Te", "Te", "Te", "Te", "Zn", "Zn", "Zn", "Zn", "Zn", "Te", "Te", "Te", "Te", "Te", "Zn", "Zn", "Zn", "Zn", "Zn", "Te", "Te", "Te", "Te", "Te", "Zn", "Zn", "Zn", "Zn", "Zn", "Te", "Te", "Te", "Te", "Te", "Zn", "Zn", "Zn", "Zn", "Zn", "Te", "Te", "Te", "Te", "Te", "Zn", "Zn", "Zn", "Zn", "Zn", "Te", "Te", "Te", "Te", "Te", "Zn", "Zn", "Zn", "Zn", "Zn", "Te", "Te", "Te", "Te", "Te", "Zn", "Zn", "Zn", "Zn", "Zn", "Te", "Te", "Te", "Te", "Te", "Zn", "Zn", "Zn", "Zn", "Zn", "Te", "Te", "Te", "Te", "Te", "Pb", "Pb", "Pb", "Pb", "Pb", "Pb", "Te", "Pb", "Pb", "Pb", "Pb", "Pb", "Pb", "Pb", "Pb", "Pb", "Pb", "Pb", "Pb", "Pb", "Pb", "Pb", "Pb", "Pb", "Pb", "Pb", "Pb", "Pb", "Pb", "Pb", "Pb"], "cartesian_positions_angstrom": [[0.753, 4.538, -17.17], [-0.173, 7.763, -16.944], [-6.746, 5.694, -17.136], [-1.336, 10.984, -16.939], [3.005, 8.916, -16.922], [-2.468, 3.458, -16.95], [-4.571, 9.986, -16.905], [-3.499, 6.707, -16.909], [1.818, 4.343, -14.118], [-2.173, 8.69, -14.224], [-6.415, 4.31, -14.123], [-4.281, 10.855, -13.083], [-4.353, 6.481, -13.077], [-0.052, 10.79, -13.091], [0.03, 2.1, -13.087], [-0.0, 6.574, -13.076], [-2.179, 2.171, -11.531], [-2.15, 6.37, -11.49], [2.152, 6.605, -11.475], [-6.508, 6.518, -11.404], [-2.143, 10.786, -11.399], [-2.166, 4.274, -9.935], [2.167, 4.396, -9.951], [-2.166, 8.58, -9.951], [2.177, 8.71, -9.931], [-6.479, 4.328, -9.903], [0.009, 4.333, -8.415], [-0.006, 8.642, -8.418], [-4.319, 8.649, -8.411], [-8.643, 4.338, -8.384], [-4.316, 4.317, -8.386], [-0.002, 10.797, -6.878], [-4.324, 6.488, -6.88], [-4.323, 10.81, -6.882], [0.003, 2.178, -6.876], [0.0, 6.488, -6.882], [2.162, 6.486, -5.35], [-2.162, 2.162, -5.35], [-2.162, 6.486, -5.35], [-2.162, 10.809, -5.35], [-6.486, 6.486, -5.35], [2.162, 8.647, -3.822], [-2.162, 4.324, -3.822], [-2.162, 8.647, -3.822], [-6.486, 4.324, -3.822], [-6.486, 8.647, -3.822], [-4.324, 8.647, -2.293], [0.0, 0.0, -2.293], [0.0, 4.324, -2.293], [0.0, 8.647, -2.293], [-4.324, 4.324, -2.293], [-4.324, 10.809, -0.764], [0.0, 2.162, -0.764], [0.0, 6.486, -0.764], [0.0, 10.809, -0.764], [-4.324, 6.486, -0.764], [-2.162, 6.486, 0.764], [-2.162, 10.809, 0.764], [-6.486, 6.486, 0.764], [2.162, 6.486, 0.764], [-2.162, 2.162, 0.764], [-2.162, 8.647, 2.293], [-6.486, 4.324, 2.293], [-6.486, 8.647, 2.293], [2.162, 8.647, 2.293], [-2.162, 4.324, 2.293], [0.0, 4.324, 3.822], [0.0, 8.647, 3.822], [-4.324, 4.324, 3.822], [-4.324, 8.647, 3.822], [-8.647, 4.324, 3.822], [0.0, 6.486, 5.35], [0.0, 10.809, 5.35], [-4.324, 6.486, 5.35], [-4.324, 10.809, 5.35], [0.0, 2.162, 5.35], [-6.485, 6.49, 6.873], [2.164, 6.478, 6.867], [-2.165, 2.175, 6.86], [-2.162, 6.477, 6.86], [-2.163, 10.808, 6.868], [-2.122, 8.632, 8.402], [2.117, 8.656, 8.39], [-2.17, 4.326, 8.405], [-6.51, 4.32, 8.412], [-6.469, 8.65, 8.426], [-4.264, 8.615, 9.909], [-0.008, 4.374, 9.921], [-0.063, 0.033, 9.884], [-4.338, 4.242, 9.918], [0.002, 8.597, 9.975], [-4.342, 10.826, 11.37], [-4.344, 6.425, 11.432], [-0.038, 2.208, 11.44], [0.031, 6.454, 11.554], [-0.002, 10.769, 11.503], [-2.162, 2.664, 13.582], [2.325, 5.713, 13.581], [-2.211, 6.1, 13.588], [-2.261, 11.598, 13.463], [-6.525, 6.729, 13.565], [3.402, 8.63, 14.776], [-3.22, 8.905, 14.53], [-1.748, 8.701, 17.218], [-8.351, 6.6, 16.977], [-6.282, 10.825, 17.12], [-0.844, 5.468, 17.051], [-5.122, 7.584, 17.07], [-4.048, 4.389, 16.998], [-2.929, 11.969, 17.093], [1.365, 9.791, 17.057], [-5.093, 13.033, 19.535], [-4.019, 9.762, 19.493], [-0.764, 10.902, 19.736], [0.383, 7.538, 19.676], [-7.296, 8.637, 19.646], [-6.189, 5.421, 19.521], [-2.952, 6.492, 19.55], [-1.862, 3.285, 19.47], [-6.169, 10.896, 22.382], [-5.08, 7.675, 22.374], [-1.873, 8.694, 22.462], [-0.85, 5.496, 22.384], [-8.421, 6.518, 22.329], [-2.95, 11.914, 22.428], [-4.033, 4.383, 22.376], [1.355, 9.771, 22.434]]}, "structure_relaxed_in_r2scan": {"lattice_angstrom": [[4.324, 8.647, 0.0], [-8.647, 4.324, 0.0], [0.547, -0.203, 41.992]], "species": ["Pb", "Pb", "Pb", "Pb", "Pb", "Pb", "Pb", "Pb", "Pb", "Pb", "Pb", "Te", "Te", "Te", "Te", "Te", "Zn", "Zn", "Zn", "Zn", "Zn", "Te", "Te", "Te", "Te", "Te", "Zn", "Zn", "Zn", "Zn", "Zn", "Te", "Te", "Te", "Te", "Te", "Zn", "Zn", "Zn", "Zn", "Zn", "Te", "Te", "Te", "Te", "Te", "Zn", "Zn", "Zn", "Zn", "Zn", "Te", "Te", "Te", "Te", "Te", "Zn", "Zn", "Zn", "Zn", "Zn", "Te", "Te", "Te", "Te", "Te", "Zn", "Zn", "Zn", "Zn", "Zn", "Te", "Te", "Te", "Te", "Te", "Zn", "Zn", "Zn", "Zn", "Zn", "Te", "Te", "Te", "Te", "Te", "Zn", "Zn", "Zn", "Zn", "Zn", "Te", "Te", "Te", "Te", "Te", "Pb", "Pb", "Pb", "Pb", "Pb", "Pb", "Te", "Pb", "Pb", "Pb", "Pb", "Pb", "Pb", "Pb", "Pb", "Pb", "Pb", "Pb", "Pb", "Pb", "Pb", "Pb", "Pb", "Pb", "Pb", "Pb", "Pb", "Pb", "Pb", "Pb", "Pb"], "cartesian_positions_angstrom": [[0.844, 4.586, -17.237], [-0.189, 7.729, -16.896], [-6.71, 5.584, -17.205], [-1.252, 10.915, -16.885], [2.95, 8.785, -16.99], [-2.471, 3.523, -17.023], [-4.423, 9.97, -16.804], [-3.466, 6.768, -16.877], [1.764, 4.36, -14.118], [-2.38, 8.703, -14.25], [-6.395, 4.309, -14.151], [-4.314, 10.884, -13.053], [-4.357, 6.474, -13.024], [-0.075, 10.769, -13.096], [0.034, 2.096, -13.075], [0.004, 6.608, -13.093], [-2.204, 2.19, -11.557], [-2.125, 6.349, -11.508], [2.105, 6.607, -11.465], [-6.522, 6.525, -11.39], [-2.142, 10.776, -11.406], [-2.16, 4.275, -9.924], [2.158, 4.398, -9.934], [-2.166, 8.572, -9.955], [2.172, 8.72, -9.932], [-6.482, 4.324, -9.902], [0.008, 4.332, -8.405], [-0.011, 8.647, -8.425], [-4.315, 8.648, -8.419], [-8.645, 4.336, -8.392], [-4.321, 4.32, -8.392], [-0.002, 10.8, -6.874], [-4.325, 6.49, -6.876], [-4.323, 10.809, -6.879], [0.003, 2.173, -6.869], [-0.0, 6.493, -6.877], [2.162, 6.486, -5.35], [-2.162, 2.162, -5.35], [-2.162, 6.486, -5.35], [-2.162, 10.809, -5.35], [-6.486, 6.486, -5.35], [2.162, 8.647, -3.822], [-2.162, 4.324, -3.822], [-2.162, 8.647, -3.822], [-6.486, 4.324, -3.822], [-6.486, 8.647, -3.822], [-4.324, 8.647, -2.293], [0.0, 0.0, -2.293], [0.0, 4.324, -2.293], [0.0, 8.647, -2.293], [-4.324, 4.324, -2.293], [-4.324, 10.809, -0.764], [0.0, 2.162, -0.764], [0.0, 6.486, -0.764], [0.0, 10.809, -0.764], [-4.324, 6.486, -0.764], [-2.162, 6.486, 0.764], [-2.162, 10.809, 0.764], [-6.486, 6.486, 0.764], [2.162, 6.486, 0.764], [-2.162, 2.162, 0.764], [-2.162, 8.647, 2.293], [-6.486, 4.324, 2.293], [-6.486, 8.647, 2.293], [2.162, 8.647, 2.293], [-2.162, 4.324, 2.293], [0.0, 4.324, 3.822], [0.0, 8.647, 3.822], [-4.324, 4.324, 3.822], [-4.324, 8.647, 3.822], [-8.647, 4.324, 3.822], [0.0, 6.486, 5.35], [0.0, 10.809, 5.35], [-4.324, 6.486, 5.35], [-4.324, 10.809, 5.35], [0.0, 2.162, 5.35], [-6.485, 6.49, 6.888], [2.163, 6.479, 6.878], [-2.164, 2.178, 6.87], [-2.161, 6.485, 6.87], [-2.162, 10.822, 6.88], [-2.109, 8.647, 8.4], [2.119, 8.659, 8.392], [-2.16, 4.333, 8.401], [-6.515, 4.324, 8.427], [-6.465, 8.657, 8.425], [-4.25, 8.669, 9.908], [-0.001, 4.398, 9.941], [-0.078, 0.019, 9.921], [-4.326, 4.269, 9.925], [0.01, 8.62, 9.999], [-4.354, 10.829, 11.437], [-4.332, 6.468, 11.397], [-0.056, 2.216, 11.433], [0.085, 6.481, 11.557], [-0.001, 10.807, 11.515], [-2.176, 2.72, 13.62], [2.324, 5.575, 13.663], [-2.208, 6.136, 13.539], [-2.243, 11.611, 13.518], [-6.521, 6.535, 13.536], [3.394, 8.633, 14.726], [-3.269, 8.899, 14.654], [-1.718, 8.728, 17.303], [-8.337, 6.629, 16.756], [-6.194, 10.861, 17.061], [-0.839, 5.392, 16.908], [-5.182, 7.516, 16.932], [-4.001, 4.41, 16.812], [-2.974, 12.024, 17.059], [1.366, 9.8, 16.923], [-5.0, 12.972, 19.609], [-4.012, 9.72, 19.576], [-0.818, 10.936, 19.896], [0.529, 7.603, 19.634], [-7.35, 8.598, 19.525], [-6.149, 5.399, 19.458], [-2.994, 6.5, 19.36], [-1.917, 3.231, 19.264], [-6.298, 10.908, 22.363], [-5.089, 7.72, 22.467], [-1.866, 8.676, 22.558], [-0.869, 5.456, 22.511], [-8.369, 6.548, 22.379], [-3.01, 11.871, 22.508], [-4.056, 4.34, 22.501], [1.373, 9.787, 22.535]]}}], "notes_on_the_results": {"notes": ["in cells 1, 2 and 3 the two interfaces together are rich in the semiconductor's anions, as the search could choose among a face's endings and add atoms; a real contact with fewer to draw on could have another barrier", "in 1 of its 3 cells the two crystals have mixed, so the interface isn't abrupt: the barrier there is that of the mixed layer found, and not of the contact's own crystal and face, and the interface energy includes the heat of that reaction, as far as this thin cell and short search let it go", "the search could add or remove atoms at the chemical potentials given, as if from a reservoir, and the interface energy includes what that gained; had the two crystals been their only source, with pure elements left over, the same cells would give 0.66 J/m², or less if those elements reacted in turn", "the calculated gap is 0.2 to 0.4 eV narrower than the measured one"]}, "run_times": ["structure search with the learned potential PET-MAD, 3 runs (69 to 127 atoms): 465 to 665 s each on 16 vCPUs (AMD EPYC).", "r²SCAN relaxation in our DFT code, 3 runs (69 to 127 atoms): 165 to 459 s each on 16 vCPUs (AMD EPYC).", "r²SCAN single point in our DFT code (69 atoms): 351 s on 16 vCPUs (AMD EPYC).", "r²SCAN single point in our DFT code (122 atoms): 154 s on 16 vCPUs (Intel Xeon).", "r²SCAN single point in our DFT code (127 atoms): 163 s on 60 vCPUs (AMD EPYC)."]}